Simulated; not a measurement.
{"formula": "CuBeGaSe3", "space_group": "Cm", "property": "point defect", "of": {"defect": "Ga on Cu's site"}, "method": {"name": "HSE06 supercell at one k-point, with the atoms held where r²SCAN left them after a search in PBEsol, and corrected for its size", "program": "VASP 6.6.1, with our DFT code for the band gap and the permittivities, and pydefect 0.10.1 for the correction"}, "notes": ["Charges from +2 to 0 were calculated, in a supercell of 54 atoms whose images lie 11.5 Å apart. There, at one mean-value k-point, away from Γ, VASP relaxed twelve defect structures with PBEsol, and then, with r²SCAN, the best at each charge that the defect held. A relaxation stops, often at its first step in the second functional, once it is predicted to gain under 4 meV more in the first or 8 meV in the second, and that gain is counted. One that runs out of steps may have up to 50 meV left. The size correction (after Kumagai and Oba) uses a static permittivity of 9.7 to 10.3 by axis.", "Only the nearest neighbours are listed, so longer bonds may be left out.", "The remaining notes are on the crystal's structure and ground state.", "r²SCAN puts Cu's and Ag's filled d levels too high, so such a compound's gap is typically 0.6 to 1.1 eV too narrow, and can close."], "caution": "Some of these results are doubtful; see the notes after them.", "structure": {"cell": {"a": 12.736, "b": 3.841, "c": 5.482, "beta": 115.42}, "sites": [["Cu", "2a", 0, 0, 0], ["Be", "2a", 0.3395, 0, 0.3417], ["Ga", "2a", 0.6694, 0, 0.6829], ["Se", "2a", 0.1771, 0, 0.4139], ["Se", "2a", 0.4933, 0, 0.7338], ["Se", "2a", 0.8373, 0, 0.1153]], "relaxed_in": "r²SCAN", "starting_structure": "a calculated one, made by putting other elements into a structure from the Materials Project or the Crystallography Open Database and relaxing it with the learned potential PET-OMat"}, "values": {"host_band_gap_eV": 1.79, "stable_charges": [2, 1, 0], "further_charges_may_be_stable": true, "transition_levels": [{"charges": "+2/+1", "above_valence_band_eV": 1.04, "below_conduction_band_eV": 0.76}, {"charges": "+1/0", "above_valence_band_eV": 1.05, "below_conduction_band_eV": 0.74}]}, "ground_state": {"method": "r²SCAN", "program": "our DFT code", "energy_above_hull_meV_per_atom": 27, "magnetic_order": "none"}, "notes_on_the_results": {"notes": ["VASP then ran HSE06 on three of the defect's structures and on the perfect cell, with the atoms held. Those are the states that were stable in r²SCAN or might become so, and the hybrid hasn't tested any other charge. The valence-band top is the perfect cell's highest level, moved by r²SCAN's step from its k-point to the true top, and the gap of 1.8 eV is HSE06's by our DFT code.", "As the Fermi level rises through the gap, the defect's charge goes from +2 to +1, then 0. (+2/+1) lies 1.04 eV above the valence-band top and 0.76 eV below the conduction-band bottom. (+1/0) lies 1.05 eV above the valence-band top and 0.74 eV below the conduction-band bottom. No negative state was found to be stable in the gap.", "Counting from the valence-band top, the study from r²SCAN's energies, in the same gap, has (+2/+1) at 0.98 eV; (+1/0) at 1.02 eV.", "At a charge of +2, it has 4 Se at 2.41 to 2.48 Å, where Cu had 4 Se at 2.39 to 2.42 Å. At a charge of +1, with one unpaired electron and 39% of the atoms' spin on one Ga, it has 4 Se at 2.47 to 2.58 Å, where Cu had 4 Se at 2.39 to 2.42 Å. At a charge of 0, it has 3 Se at 2.47 to 2.67 Å, 1 Ga at 2.75 Å and 2 Be at 2.86 Å, where Cu had 4 Se at 2.39 to 2.42 Å (of which 1 Se is now 3.70 Å away), and lies 1.4 Å off the site.", "No run was made at a negative charge, since the search stops where PBEsol shows no level of the defect's own for more electrons, so such a state isn't ruled out.", "The charge +1 is stable by only 0.01 eV, which is within this method's error, so it may not be stable at all."], "on_the_method": {"known_error": "This sort of defect wasn't checked systematically, but donors' levels deeper than 0.1 eV were 0.3 eV from measured ones on average, and anion vacancies' 0.5 eV."}}, "run_times": {"this_property": ["Our DFT code, r²SCAN single point (6 atoms, 72 k-points): 5 s on 4 vCPUs (AMD EPYC 9R45).", "Our DFT code, HSE06 single point with band energies (6 atoms, 135 k-points, bands at 4 k-points): 91 s on 16 vCPUs (AMD EPYC).", "Our DFT code, r²SCAN single point with band energies (6 atoms, 144 k-points, bands at 4 k-points): 9 s on 4 vCPUs (AMD EPYC).", "Our DFT code, r²SCAN DFPT Γ-point phonons, permittivity and Born charges with their ground state (6 atoms, 192 k-points, 1,296-point k-mesh for the density and further k-points of its own for the field's response): 2.0 min on 16 vCPUs (AMD EPYC).", "pydefect, finite-size charge corrections, 11 runs: 2 to 3 s each on 4 vCPUs (AMD EPYC), summing to 25 s.", "Its runs, timed or not, include those on the perfect crystal, and the semilocal search for the defect's structures."]}}